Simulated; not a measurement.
{"formula": "CoPd4Pt3", "space_group": "C2/m", "property": "magnetic ground state among collinear orders", "method": {"name": "r²SCAN", "program": "dft", "known_error": "On metals of V to Ni other than oxides and halides in our tests, it told rightly whether a magnet has a net moment or is an antiferromagnet in 82 of 96, made strong magnets' net moments 14% too large on average, and gave moments to 13 of 22 that have no magnetic order. Its competing phases and elements may have used any of our builds. Put on one zero, their energies agreed within 0.13 meV per atom in nine of ten, but about one magnetic run in fifty ended in another state."}, "notes": ["The moments are spins alone, and a site's is that within a sphere whose radius is about 0.4 of its atom's shortest bond.", "A label such as Pd1 counts that element's sites, in the structure's order.", "The values with spin–orbit coupling rest on a further run, with no atom moved and the spins started along c. All the others leave it out.", "Moments that are too large can reverse the polarisation's sign, as they do in iron.", "r²SCAN puts the magnetic metals Cr, Fe and Co too low in energy beside many of their compounds, so one that has been made can seem unstable, most of all where that element is among its competing phases.", "In our tests r²SCAN made most magnetic metals' net moments too large, a few by over half. A weak moment can be several times too large, and even a large one may not be real."], "caution": "Some of these results are doubtful; see the notes after them.", "structure": {"cell": {"a": 18.803, "b": 2.745, "c": 4.727, "beta": 104.71}, "sites": [["Co", "2a", 0, 0, 0], ["Pd", "4i", 0.1215, 0, 0.7861], ["Pd", "4i", 0.3804, 0, 0.7192], ["Pt", "2d", 0, 0.5, 0.5], ["Pt", "4i", 0.2493, 0, 0.2497]], "relaxed_in": "r²SCAN", "starting_structure": "a calculated one from the Alexandria database"}, "values": {"magnetic_order": "ferromagnetic", "kind_of_order_is_decided_in_this_method": true, "net_moment_μB_per_formula_unit": 4.53, "magnetisation_T": 0.45, "site_moments_μB": {"Co": 2.31, "Pd1": 0.38, "Pd2": 0.4, "Pt1": 0.45, "Pt2": 0.2}, "spin_polarisation_at_fermi_level_percent": -39, "with_spin_orbit": {"sizes_of_spin_moments_μB": {"Co": 2.3, "Pd": 0.33, "Pt": {"from": 0.15, "to": 0.37}}, "net_spin_moment_μB_per_formula_unit": 4.11}, "without_it_on_the_same_k_points": {"sizes_of_spin_moments_μB": {"Co": 2.31, "Pd": 0.38, "Pt": {"from": 0.18, "to": 0.44}}, "net_spin_moment_μB_per_formula_unit": 4.44}, "list_of_orders": [{"order": "parallel spins", "energy_meV_per_magnetic_atom": 0}, {"order": "spins opposed in none of the Co–Co pairs at 2.74 Å, none at 4.73 Å and half at 9.49 Å", "energy_meV_per_magnetic_atom": 12.4}, {"order": "spins opposed in none of the Co–Co pairs at 2.74 Å, none at 4.73 Å and all at 9.49 Å", "energy_meV_per_magnetic_atom": 22}, {"order": "spins opposed in none of the Co–Co pairs at 2.74 Å, all at 4.73 Å and all at 9.49 Å", "energy_meV_per_magnetic_atom": 58}, {"order": "spins opposed in all of the Co–Co pairs at 2.74 Å, none at 4.73 Å and half at 9.49 Å", "energy_meV_per_magnetic_atom": 77}]}, "ground_state": {"method": "r²SCAN", "program": "dft", "energy_above_hull_meV_per_atom": 48}, "notes_on_the_results": {"notes": ["By their coarse meshes of k-points, the list's energies can be several meV off.", "The polarisation is averaged over about 0.1 eV, and is negative since it favours the minority spin.", "This is the lowest state found from 11 collinear starts. The list's distances and energies, per Co, are from rougher runs with fewer k-points, on the structure relaxed from parallel spins. With the two compared states relaxed and with the full k-points, the best other state of short period (spins opposed in none of the pairs at 2.74 Å, none at 4.73 Å and all at 9.49 Å) lies 16.9 meV per Co higher. An order that turns over less often, as with two layers up and two down, or unevenly, as with one spin in four, lies closer to parallel spins, at +7.8 meV per Co with the full k-points, but isn't counted as the best other state. The list leaves out further states, from +59 up."]}}